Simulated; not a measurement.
{"formula": "Mg3Sn", "space_group": "P6_3/mmc", "property": "phonon spectrum", "method": {"name": "harmonic phonons by finite displacements in r²SCAN", "program": "The DFT code for the forces and phonopy 4.13 for the interpolation, with our own scripts for the force constants and sums", "known_error": "In our tests on crystals that r²SCAN makes metals without moments, the entropy at 298 K was typically 2% from the measured one and at worst 13% too low (13 crystals), the highest optical frequency at Γ, without any longitudinal shift, typically 4% and at worst 14% (14), and the zone's boundary wasn't tested."}, "notes": ["The force constants are from frozen waves at 4 distinct wavevectors, on a superlattice that is at least 10 Å across.", "The electrons are smeared by 0.15 eV, which weakens any anomaly that comes from the Fermi surface.", "The sums over the modes are given whether or not the crystal survives to each temperature, and leave out anharmonicity, thermal expansion and the electrons' part.", "The k-points can move a metal's low modes far: in our tests a denser mesh raised one by half in one metal, and made a large imaginary one real in another.", "An instability that the Fermi surface causes between the calculated wavevectors could be missed, as could a weak one to a uniform strain.", "The Debye temperature is that of a Debye spectrum with the same mean frequency, and can lie far from the usual one, which rests on the sound waves.", "The dispersion's lines are in the reciprocal axes of the conventional cell, and run from Γ up to the wave that doubles the primitive cell. A point with * is interpolated, which is least sure for the lowest branches, and can make a real mode imaginary.", "The values leave out spin–orbit coupling.", "The remaining notes are on the crystal's structure and ground state.", "A real form can lie above another if it is made at high pressure or temperature. DFT can also misrank two forms, as r²SCAN puts rutile above anatase, and hcp Co above bcc."], "caution": "The crystal's structure or ground state is in some doubt; see the notes after the results.", "structure": {"cell": {"a": 6.281, "c": 5.194}, "sites": [["Mg", "6h", 0.8343, 0.6686, 0.25], ["Sn", "2c", "1/3", "2/3", 0.25]], "relaxed_in": "r²SCAN", "starting_structure": "a calculated one from the Materials Project"}, "values": {"has_imaginary_modes": false, "highest_frequency_cm-1": 260, "optical_frequencies_at_gamma_cm-1": [86, 90, 90, 111, 121, 121, 122, 132, 132, 133, 133, 183, 207, 207, 221, 221, 232, 232, 246, 249, 260], "frequencies_at_zone_boundary_cm-1": {"M": [51, 59, 61, 76, 83, 89, 96, 113, 131, 133, 149, 161, 178, 184, 186, 192, 202, 206, 208, 213, 216, 238, 242, 247], "A": [64, 64, 64, 64, 82, 82, 121, 121, 121, 121, 150, 150, 156, 156, 156, 156, 190, 190, 245, 245, 245, 245, 259, 259], "L": [74, 74, 79, 79, 95, 95, 120, 120, 133, 133, 144, 144, 174, 174, 188, 188, 193, 193, 222, 222, 225, 225, 252, 252]}, "dispersion_cm-1": {"(ζ, 0, 0)": {"ζ = 0": [0, 0, 0, 86, 90, 90, 111, 121, 121, 122, 132, 132, 133, 133, 183, 207, 207, 221, 221, 232, 232, 246, 249, 260], "ζ = 1/8*": [15, 17, 35, 84, 89, 90, 113, 114, 122, 128, 132, 134, 137, 137, 183, 207, 208, 218, 220, 231, 233, 245, 247, 257], "ζ = 1/4*": [31, 32, 64, 79, 85, 90, 103, 114, 131, 133, 135, 143, 143, 150, 187, 207, 208, 211, 214, 227, 232, 242, 244, 250], "ζ = 3/8*": [45, 46, 71, 80, 80, 92, 92, 113, 131, 134, 147, 150, 161, 173, 191, 198, 202, 208, 215, 219, 220, 239, 243, 247], "ζ = 1/2": [51, 59, 61, 76, 83, 89, 96, 113, 131, 133, 149, 161, 178, 184, 186, 192, 202, 206, 208, 213, 216, 238, 242, 247]}, "(ζ, ζ, 0)": {"ζ = 0": [0, 0, 0, 86, 90, 90, 111, 121, 121, 122, 132, 132, 133, 133, 183, 207, 207, 221, 221, 232, 232, 246, 249, 260], "ζ = 1/6*": [35, 38, 70, 77, 86, 88, 98, 123, 127, 133, 136, 144, 149, 157, 190, 203, 208, 211, 212, 227, 232, 240, 244, 247], "ζ = 1/4*": [52, 54, 70, 78, 80, 84, 97, 132, 135, 136, 142, 145, 159, 180, 188, 195, 206, 210, 214, 222, 224, 234, 237, 243], "ζ = 1/3*": [62, 65, 65, 75, 77, 77, 101, 141, 141, 141, 144, 144, 163, 163, 187, 210, 213, 213, 214, 214, 226, 226, 228, 242], "ζ = 1/2": [51, 59, 61, 76, 83, 89, 96, 113, 131, 133, 149, 161, 178, 184, 186, 192, 202, 206, 208, 213, 216, 238, 242, 247]}, "(0, 0, ζ)": {"ζ = 0": [0, 0, 0, 86, 90, 90, 111, 121, 121, 122, 132, 132, 133, 133, 183, 207, 207, 221, 221, 232, 232, 246, 249, 260], "ζ = 1/8*": [17, 17, 36, 86, 89, 89, 114, 120, 120, 125, 125, 126, 140, 140, 180, 199, 199, 224, 224, 237, 237, 240, 253, 260], "ζ = 1/4*": [33, 33, 62, 85, 85, 86, 120, 120, 120, 120, 123, 141, 146, 146, 173, 184, 184, 228, 231, 231, 244, 244, 256, 260], "ζ = 3/8*": [50, 50, 76, 76, 76, 85, 120, 120, 121, 121, 136, 150, 150, 163, 164, 168, 168, 212, 239, 239, 247, 247, 258, 260], "ζ = 1/2": [64, 64, 64, 64, 82, 82, 121, 121, 121, 121, 150, 150, 156, 156, 156, 156, 190, 190, 245, 245, 245, 245, 259, 259]}}, "density_of_states": {"bin_width_cm-1": 20, "percent_of_modes": [0, 1, 4, 10, 11, 5, 14, 8, 8, 9, 8, 12, 10]}, "mean_frequency_cm-1": 156, "mean_frequency_by_element_cm-1": {"Mg": 180, "Sn": 84}, "debye_temperature_of_the_mean_frequency_K": 298, "widest_gap_cm-1": 0, "zero_point_energy_meV_per_atom": 28.9, "vibrational_free_energy_meV_per_atom": {"50 K": 28, "100 K": 24, "200 K": 4, "298 K": -28, "600 K": -167, "1000 K": -412}, "vibrational_entropy_J_per_K_mol_atoms": {"50 K": 3.9, "100 K": 12.3, "200 K": 26.0, "298 K": 35.2, "600 K": 52.2, "1000 K": 64.8}, "isochoric_heat_capacity_J_per_K_mol_atoms": {"50 K": 7.8, "100 K": 16.6, "200 K": 22.2, "298 K": 23.6, "600 K": 24.6, "1000 K": 24.8}, "isochoric_specific_heat_at_298_K_J_per_g_K": 0.494, "mean_on_site_force_constant_N_per_m": {"Mg": 50, "Sn": 55}, "rms_displacement_along_one_axis_at_298_K_Å": {"Mg": 0.125, "Sn": 0.114}, "rms_displacement_along_one_axis_at_0_K_Å": {"Mg": 0.066, "Sn": 0.044}, "rms_displacement_by_axis_at_298_K_Å": {"Mg": {"c": 0.128, "perpendicular to c": 0.123}, "Sn": {"c": 0.118, "perpendicular to c": 0.112}}}, "ground_state": {"method": "r²SCAN", "program": "dft", "energy_above_hull_meV_per_atom": 83, "magnetic_order": "none"}, "notes_on_the_results": {"notes": ["The zone's boundary is listed only where a wave doubles the cell. The softest mode there has 83% of its kinetic energy on Sn and 17% on Mg, and moves the atoms mostly perpendicular to c. Sn moves furthest.", "The spectrum has no gap wider than 6 cm⁻¹.", "The remaining notes are on the crystal's structure and ground state.", "Another structure of this formula, one from the Materials Project in space group Pm-3m, lies 32 meV per atom below the crystal."]}, "run_times": {"this_property": ["r²SCAN single point (8 atoms, 640 k-points): 16 s on 4 vCPUs (AMD EPYC).", "r²SCAN single point, 14 runs: from 23 s (8 atoms, 640 k-points) to 79 s (16 atoms, 320 k-points) on 16 vCPUs, summing to 13 min.", "phonopy, phonon spectrum and thermal properties from given force constants (8 atoms): 1 s on 4 vCPUs (Intel Xeon).", "phonopy, phonon density of states from given force constants (8 atoms): 2 s on 4 vCPUs (Intel Xeon).", "phonopy, phonon dispersion from given force constants (8 atoms): 1 s on 4 vCPUs (Intel Xeon).", "Together these used 3.5 vCPU-hours."]}}